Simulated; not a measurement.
{"series": "Guests put into the same voids of amorphous Ru₄₆W₂₈N₂₆, in which only the guest changes", "guest": "Pd", "host": "amorphous Ru₄₆W₂₈N₂₆", "what": "One extra Pd atom, put in turn into each cell's roomiest void and the roomiest that lies 4.5 Å or more from that, and the lowest way that was found out of the place in which it comes to rest. That can be the site of a host atom, which it has pushed away. These are single hops, often uphill or with neighbours moving too, and not a path across the film.", "method": "Plane-wave PAW DFT in our DFT code, in neutral cells at the host's own lattice, with a Gaussian smearing of 0.1 eV and no vibrational terms. r²SCAN relaxed the atoms to about 0.025 eV/Å, and ran climbing-image elastic bands to 0.06, at the one k-point (¼, ¼, ¼) and without the program's default test that a top has only one unstable direction. Its energies are single points with a search for lower electronic states, on a shifted 2×2×2 mesh, with a smooth cutoff centred on 510 eV, and are extrapolated to no smearing. PBEsol and RPBE have the same structures, scaled to the host's volume in that functional, with no relaxation or search of their own, so a very low barrier can come out negative. They start from r²SCAN's state, or for a foreign guest from V to Ni afresh, with a moment on it.", "search": "The learned potential PET-MAD-S 1.6 let the guest fall, up to six times, to any lower state that it found within 2 Å or behind a barrier under 0.3 eV. It then pulled it in up to 16 directions until it rested in a well 2 Å or more away, and relaxed up to six of those paths. r²SCAN ran up to four of the lowest. From r²SCAN's start, another learned potential then made bands to up to 32 points around the guest, and r²SCAN ran up to three of the lowest. Where r²SCAN met a lower start, both searches proposed again from there, for up to six rounds in all. r²SCAN's lowest band from the last start that moves the guest 1.8 Å or more is given, with any that ends in a well preferred. In 2 of the voids a like guest's result pointed to a much lower path or site, so its path, or its whole structure with this guest in its place, was tried too, with more rounds from any lower start. ", "definitions": "The solution energy is the cell's with the guest, less the host's and that of an atom of the guest's element. Where the host relaxed to a lower state once the guest was taken out, that state is the reference (host_settled_by_eV). The barrier is the path's top over its start, and the top over the element is the sum of those two. Any settling of the glass along the path counts in its top and end. Where the guest's resting place includes the chief moves of a still lower state, which the same cell reached once a guest was taken out in another run, that one is the reference (host_settled_in_another_run_by_eV). An element's reference is its crystal, relaxed in each functional: face-centred cubic Pd (μB an atom: 0.4 in r²SCAN, 0.2 in PBEsol, 0.4 in RPBE, though the real metal is no magnet). A rate is (kT/h) exp(−barrier/kT), with that prefactor assumed, for a guest that is already at the start. It ignores the hop back, and so is no rate of diffusion. Neighbours lie within 0.45 Å of the sum of the two covalent radii. Charges and volumes are Bader's, and are null where the program warned of unstable basins at or beside the guest, and for Be, whose charges proved erratic. Moments are Hirshfeld's, and in a host that is otherwise no magnet a small one on the cell alone may be an artefact. atoms_near lists those within 3.6 Å of the guest, by their x, y and z from it in Å. band is at the one k-point, and gives each image's distance of the guest from its start in Å, and its energy in eV. Of the other bands, an unfinished one was usually stopped as too high, so its top is no saddle, and one to no well ends under 0.05 eV below its top. band's_warnings are the program's own codes. estimated_change_at_a_relaxed_volume_eV comes from the pressures and the bulk modulus, and isn't included in any value.", "lab_check": "This missed its check. It rests on three loose measurements of Cu's activation energy, with a mark of 25% on average. The last probably includes the energy of solution, and our mean top over the element is 58% under it. We found no value that we could use for amorphous Ta–N, Ta–Si–N, Ti–Si–N, W–N or a carbide. In 32 scored cases in metallic glasses the same barrier was on average 53% off, and too low in all. So these single hops' barriers and rates shouldn't be taken for those of long-range diffusion. No solution energy was checked.", "known_errors": "Sites differ, so in nitrides and carbides a case's mean solution energy has a standard error of about 0.24 eV (34% of its typical size), and its mean barrier one of 0.23 eV (18%). In other hosts those are 0.16 eV (26%) and 0.18 eV (16%). A missed path leaves a barrier too high, and a missed site leaves a solution energy too high and usually its barrier too low. A settling of the glass that no run exposed counts as binding, and leaves a solution energy too low. The later rounds of the search lowered the first round's top by over 0.1 eV in 161 of 791 voids. In 5% of hops the motion across the top is chiefly the host's, so the barrier of the guest's own step may differ. In 15 cases, a search twice as hard from another seed moved 90 solution energies by a mean of 0.24 eV (31% of their mean size): 22 down and 14 up by over 0.1 eV, and at worst by 2.0. It moved 88 barriers by a mean of 0.29 eV (22% of their mean size): 22 down and 24 up by over 0.1 eV, and at worst by 2.5. It moved those 15 cases' mean barriers by a mean of 0.16 eV (12% of their mean size). Going from the one k-point to the mesh moved 1309 barriers of voids and vacancies by a mean of 0.05 eV (5% of their mean size), and a 3×3×3 mesh then moved 16 voids' barriers by a mean of 0.02 eV (1% of their mean size). VASP's r²SCAN, on the same structures, differed from 23 barriers by a mean of 0.005 eV (0.5% of their mean size). The test of a top's order left 13 voids' barriers unchanged, 12 of them in metallic glasses. Three more, in trial cells of nitrides, gave no comparison, as the repeat found a lower start. No larger cell was tried.", "the_host": {"cells": "3 periodic cells with no surface, chosen from four or five for a low energy and no strong Bragg peak, though so small a cell can be partly ordered or demixed. Learned potentials quenched them from the melt (NEP89, under 1 GPa, at about 9 and 30 K/ps; PET-MAD-S 1.6 at about 200 K/ps), with springs to keep hot anions from pairing. The learned PET-MAD-S 1.6 annealed each briefly and kept whichever of 400 or more local disturbances, swaps of unlike atoms among them, lowered it, and r²SCAN relaxed it to about zero stress. Such a glass can still settle further, and a deposited film can be more porous, less pure or crystalline.", "atoms_in_a_cell": {"N": 28, "Ru": 50, "W": 30}, "in_r²SCAN_without_spin": {"density_g_cm3": 13.04, "one_cell's_rough_bulk_modulus_GPa": 260, "states_at_the_Fermi_level_per_eV_and_atom": 0.58, "mean_Bader_charges_e": {"N": -1.32, "Ru": -0.07, "W": 1.34}}}, "over_the_voids": {"solution_energy_eV": {"count": 6, "mean": {"r²SCAN": 0.37, "PBEsol": 0.32, "RPBE": 0.5}, "r²SCAN's_range": [-0.36, 1.25], "r²SCAN's_standard_error": 0.24, "methods'_agreement_beyond_0.05_eV": {"on_each_member's_sign": {"agree": 5, "disagree": 0, "too_close_to_tell": 1}, "on_each_pair's_order": {"agree": 13, "disagree": 0, "too_close_to_tell": 2}}}, "barrier_eV": {"count": 6, "mean": {"r²SCAN": 1.39, "PBEsol": 1.4, "RPBE": 1.28}, "r²SCAN's_range": [2.2], "r²SCAN's_standard_error": 0.23, "methods'_agreement_beyond_0.05_eV": {"on_each_member's_sign": {"agree": 6, "disagree": 0}, "on_each_pair's_order": {"agree": 14, "disagree": 0, "too_close_to_tell": 1}}}, "top_over_the_element_eV": {"count": 6, "mean": {"r²SCAN": 1.76, "RPBE": 1.78}, "r²SCAN's_range": [0.74, 2.75], "r²SCAN's_standard_error": 0.34, "methods'_agreement_beyond_0.05_eV": {"on_each_member's_sign": {"agree": 6, "disagree": 0}, "on_each_pair's_order": {"agree": 13, "disagree": 1, "too_close_to_tell": 1}}}}, "voids": [{"cell": 1, "barrier_eV": {"PBEsol": 0.46, "RPBE": 0.63}, "end_over_start_eV": {"PBEsol": 0.33, "RPBE": 0.38}, "log10_of_the_hop's_rate_per_s": {"100 °C": {"r²SCAN": 4.8, "PBEsol": 6.7, "RPBE": 4.4, "spread": 2.3}, "400 °C": {"r²SCAN": 8.7, "PBEsol": 9.7, "RPBE": 8.4, "spread": 1.3}}, "in_r²SCAN": {"start's_distance_from_the_void_Å": 0.8, "at_the_start": {"neighbours": {"N": {"count": 1, "shortest_Å": 2.2, "mean_Å": 2.2}, "Ru": {"count": 3, "shortest_Å": 2.71, "mean_Å": 2.93}, "W": {"count": 5, "shortest_Å": 2.74, "mean_Å": 2.94}}, "charge_e": -0.08, "volume_Å³": 17.2, "moment_μB": 0.0}, "host_atoms_displaced_over_1_Å_at_the_start": {"N": 1}, "rise_in_the_cell's_pressure_on_insertion_GPa": 2.68, "estimated_change_at_a_relaxed_volume_eV": {"solution_energy": -0.12, "barrier": 0.02}, "at_the_top": {"neighbours": {"N": {"count": 3, "shortest_Å": 2.03, "mean_Å": 2.25}, "Ru": {"count": 1, "shortest_Å": 2.83, "mean_Å": 2.83}, "W": {"count": 5, "shortest_Å": 2.79, "mean_Å": 2.95}}, "charge_e": 0.06, "volume_Å³": 18.5, "moment_μB": 0.0}, "moving_most_across_the_top": "the guest", "at_the_end": {"neighbours": {"N": {"count": 3, "shortest_Å": 2.09, "mean_Å": 2.18}, "Ru": {"count": 3, "shortest_Å": 2.61, "mean_Å": 2.79}, "W": {"count": 5, "shortest_Å": 2.65, "mean_Å": 2.94}}, "charge_e": 0.09, "volume_Å³": 15.4, "moment_μB": 0.0}, "jump_Å": 3.76, "neighbours_left_behind": 8, "other_atoms_that_moved_over_1_Å": [], "band": [[0.0, 0.0], [0.2, 0.21], [0.6, 0.41], [1.4, 0.55], [2.0, 0.7], [2.5, 0.61], [3.2, 0.51], [3.5, 0.31], [3.6, 0.38], [3.7, 0.54], [3.8, 0.47]], "band's_warnings": ["neb_end_point"], "other_bands'_tops_eV": ["0.72", "1.13", "0.97 (unfinished)", "0.97 (unfinished)"], "moved_with_spin": false, "rise_in_the_cell's_pressure_from_start_to_top_GPa": -0.2}}, {"cell": 1, "solution_energy_eV": {"r²SCAN": -0.23, "PBEsol": -0.03, "RPBE": 0.04}, "barrier_eV": {"r²SCAN": 0.97, "PBEsol": 0.73, "RPBE": 0.71}, "top_over_the_element_eV": {"r²SCAN": 0.74, "PBEsol": 0.69, "RPBE": 0.75}, "end_over_start_eV": {"r²SCAN": 0.59, "PBEsol": 0.46, "RPBE": 0.51}, "log10_of_the_hop's_rate_per_s": {"100 °C": {"r²SCAN": -0.2, "PBEsol": 3.1, "RPBE": 3.2, "spread": 3.4}, "400 °C": {"r²SCAN": 5.9, "PBEsol": 7.7, "RPBE": 7.8, "spread": 1.9}}, "in_r²SCAN": {"start's_distance_from_the_void_Å": 1.2, "at_the_start": {"neighbours": {"N": {"count": 2, "shortest_Å": 2.16, "mean_Å": 2.2}, "Ru": {"count": 5, "shortest_Å": 2.65, "mean_Å": 2.87}, "W": {"count": 3, "shortest_Å": 2.84, "mean_Å": 3.05}}, "charge_e": 0.0, "volume_Å³": 16.9, "moment_μB": 0.0}, "host_atoms_displaced_over_1_Å_at_the_start": {"N": 1, "Ru": 1}, "rise_in_the_cell's_pressure_on_insertion_GPa": 2.04, "estimated_change_at_a_relaxed_volume_eV": {"solution_energy": -0.07, "barrier": -0.05}, "at_the_top": {"neighbours": {"N": {"count": 1, "shortest_Å": 2.39, "mean_Å": 2.39}, "Ru": {"count": 4, "shortest_Å": 2.51, "mean_Å": 2.65}, "W": {"count": 3, "shortest_Å": 2.73, "mean_Å": 2.99}}, "charge_e": -0.07, "volume_Å³": 17.2, "moment_μB": 0.0}, "moving_most_across_the_top": "the guest", "at_the_end": {"neighbours": {"N": {"count": 1, "shortest_Å": 2.05, "mean_Å": 2.05}, "Ru": {"count": 3, "shortest_Å": 2.58, "mean_Å": 2.67}, "W": {"count": 5, "shortest_Å": 2.72, "mean_Å": 3.02}}, "charge_e": -0.11, "volume_Å³": 17.3, "moment_μB": 0.0}, "jump_Å": 2.0, "neighbours_left_behind": 5, "other_atoms_that_moved_over_1_Å": [], "band": [[0.0, 0.0], [0.2, 0.29], [1.0, 0.9], [1.8, 0.86], [2.0, 0.88], [2.0, 0.75], [2.0, 0.48]], "other_bands'_tops_eV": ["1.20", "1.20", "1.04 (to no well)", "1.15 (unfinished)", "1.95 (unfinished)"], "moved_with_spin": false, "rise_in_the_cell's_pressure_from_start_to_top_GPa": 0.59}}, {"cell": 2, "solution_energy_eV": {"r²SCAN": 1.25, "PBEsol": 1.17, "RPBE": 1.42}, "barrier_eV": {"r²SCAN": 1.46, "PBEsol": 1.46, "RPBE": 1.25}, "top_over_the_element_eV": {"r²SCAN": 2.71, "PBEsol": 2.62, "RPBE": 2.66}, "end_over_start_eV": {"r²SCAN": 1.33, "PBEsol": 1.48, "RPBE": 1.17}, "log10_of_the_hop's_rate_per_s": {"100 °C": {"r²SCAN": -6.8, "PBEsol": -6.8, "RPBE": -4.0, "spread": 2.8}, "400 °C": {"r²SCAN": 2.2, "PBEsol": 2.2, "RPBE": 3.8, "spread": 1.6}}, "in_r²SCAN": {"start's_distance_from_the_void_Å": 1.2, "at_the_start": {"neighbours": {"N": {"count": 1, "shortest_Å": 2.14, "mean_Å": 2.14}, "Ru": {"count": 8, "shortest_Å": 2.56, "mean_Å": 2.85}, "W": {"count": 2, "shortest_Å": 2.63, "mean_Å": 2.84}}, "charge_e": -0.21, "volume_Å³": 16.0, "moment_μB": 0.0, "atoms_near": "N 0.27 0.90 -1.93; Ru 0.54 0.35 2.47; W -1.64 0.37 -2.02; Ru 2.19 -1.42 -0.47; Ru 0.46 2.57 -0.80; Ru -1.60 -2.30 0.14; Ru -1.94 -0.27 2.15; Ru 0.96 -2.17 1.75; Ru 2.76 0.92 0.64; N 2.24 -0.58 1.93; W -1.18 2.23 1.70; N -2.66 -1.08 -1.08; Ru 2.20 0.84 -2.24; N 1.15 -2.69 -1.66; Ru -3.55 0.36 -0.09"}, "host_atoms_displaced_over_1_Å_at_the_start": {"N": 1, "Ru": 1}, "rise_in_the_cell's_pressure_on_insertion_GPa": 1.95, "estimated_change_at_a_relaxed_volume_eV": {"solution_energy": -0.07, "barrier": -0.09}, "at_the_top": {"neighbours": {"Ru": {"count": 4, "shortest_Å": 2.48, "mean_Å": 2.67}, "W": {"count": 4, "shortest_Å": 2.46, "mean_Å": 2.87}}, "charge_e": -0.51, "volume_Å³": 17.5, "moment_μB": 0.0, "atoms_near": "W -2.41 0.48 0.23; Ru 1.61 1.26 -1.42; Ru 1.12 -1.84 1.34; Ru -0.39 2.45 1.04; N 2.68 -0.31 -0.23; W -1.50 -2.26 -0.76; W 1.69 -1.92 -1.23; N -1.70 0.73 2.21; N 0.26 -2.90 -0.16; Ru 1.98 0.86 2.03; N -2.39 -0.73 -1.64; N 1.62 -0.59 -2.84; N 1.26 -0.84 3.00; W -0.28 -0.35 -3.34"}, "moving_most_across_the_top": "N, 3.0 Å from the guest", "at_the_end": {"neighbours": {"Ru": {"count": 4, "shortest_Å": 2.47, "mean_Å": 2.76}, "W": {"count": 4, "shortest_Å": 2.53, "mean_Å": 2.82}}, "charge_e": -0.47, "volume_Å³": 17.5, "moment_μB": 0.0}, "jump_Å": 2.07, "neighbours_left_behind": 6, "other_atoms_that_moved_over_1_Å": ["N 2.8", "N 1.3"], "band": [[0.0, 0.0], [0.2, 1.3], [0.7, 1.08], [1.8, 1.4], [1.8, 1.26], [2.0], [2.1, 1.56]], "other_bands'_tops_eV": ["2.88", "3.62 (unfinished)", "3.63 (unfinished)", "5.71 (unfinished)"], "moved_with_spin": false, "rise_in_the_cell's_pressure_from_start_to_top_GPa": 1.04}}, {"cell": 2, "solution_energy_eV": {"PBEsol": 0.37, "RPBE": 0.52}, "barrier_eV": {"r²SCAN": 2.2, "PBEsol": 2.43, "RPBE": 2.14}, "top_over_the_element_eV": {"r²SCAN": 2.75, "PBEsol": 2.8, "RPBE": 2.67}, "end_over_start_eV": {"r²SCAN": 1.07, "PBEsol": 1.22, "RPBE": 1.08}, "log10_of_the_hop's_rate_per_s": {"100 °C": {"r²SCAN": -16.8, "PBEsol": -20.0, "RPBE": -16.0, "spread": 4.0}, "400 °C": {"r²SCAN": -3.3, "PBEsol": -5.1, "RPBE": -2.9, "spread": 2.2}}, "in_r²SCAN": {"start's_distance_from_the_void_Å": 0.8, "at_the_start": {"neighbours": {"N": {"count": 1, "shortest_Å": 2.19, "mean_Å": 2.19}, "Ru": {"count": 8, "shortest_Å": 2.63, "mean_Å": 2.81}, "W": {"count": 3, "shortest_Å": 2.62, "mean_Å": 2.77}}, "charge_e": -0.2, "volume_Å³": 14.2, "moment_μB": 0.0}, "host_atoms_displaced_over_1_Å_at_the_start": {"N": 1}, "rise_in_the_cell's_pressure_on_insertion_GPa": 2.73, "estimated_change_at_a_relaxed_volume_eV": {"solution_energy": -0.13, "barrier": -0.13}, "at_the_top": {"neighbours": {"Ru": {"count": 6, "shortest_Å": 2.5, "mean_Å": 2.62}, "W": {"count": 4, "shortest_Å": 3.19, "mean_Å": 3.24}}, "charge_e": -0.22, "volume_Å³": 16.3, "moment_μB": 0.0}, "moving_most_across_the_top": "Ru, 2.5 Å from the guest", "at_the_end": {"neighbours": {"Ru": {"count": 8, "shortest_Å": 2.59, "mean_Å": 2.82}, "W": {"count": 2, "shortest_Å": 2.79, "mean_Å": 2.93}}, "charge_e": -0.22, "volume_Å³": 16.6, "moment_μB": 0.0}, "jump_Å": 2.41, "neighbours_left_behind": 7, "other_atoms_that_moved_over_1_Å": ["Ru 2.4", "Ru 2.3"], "band": [[0.0, 0.0], [0.3, 0.38], [0.7, 1.59], [1.0, 2.08], [1.2, 2.27], [1.6, 2.11], [1.8, 1.55], [2.2, 1.22], [2.4, 1.12]], "other_bands'_tops_eV": ["2.41", "2.60", "2.60", "2.54 (to no well)"], "moved_with_spin": false, "rise_in_the_cell's_pressure_from_start_to_top_GPa": 1.15}}, {"cell": 3, "doubts": ["Some of these results are doubtful; see the notes after them."], "solution_energy_eV": {"r²SCAN": 0.43, "PBEsol": 0.18, "RPBE": 0.57}, "end_over_start_eV": {"r²SCAN": 0.94, "PBEsol": 0.96, "RPBE": 0.85}, "log10_of_the_hop's_rate_per_s": {"100 °C": {"r²SCAN": -5.7, "PBEsol": -7.1, "RPBE": -4.6, "spread": 2.5}, "400 °C": {"r²SCAN": 2.8, "PBEsol": 2.1, "RPBE": 3.5, "spread": 1.4}}, "host_settled_by_eV": {"r²SCAN": 0.34}, "in_r²SCAN": {"start's_distance_from_the_void_Å": 0.5, "at_the_start": {"neighbours": {"N": {"count": 1, "shortest_Å": 2.3, "mean_Å": 2.3}, "Ru": {"count": 4, "shortest_Å": 2.62, "mean_Å": 2.79}, "W": {"count": 3, "shortest_Å": 2.64, "mean_Å": 2.71}}, "charge_e": -0.07, "volume_Å³": 15.7, "moment_μB": 0.0}, "host_atoms_displaced_over_1_Å_at_the_start": {"N": 1}, "rise_in_the_cell's_pressure_on_insertion_GPa": 1.04, "estimated_change_at_a_relaxed_volume_eV": {"solution_energy": -0.04, "barrier": -0.13}, "at_the_top": {"neighbours": {"N": {"count": 3, "shortest_Å": 2.26, "mean_Å": 2.41}, "Ru": {"count": 6, "shortest_Å": 2.46, "mean_Å": 2.72}, "W": {"count": 3, "shortest_Å": 2.53, "mean_Å": 2.89}}, "charge_e": -0.04, "volume_Å³": 14.7, "moment_μB": 0.0}, "moving_most_across_the_top": "the guest", "at_the_end": {"neighbours": {"N": {"count": 1, "shortest_Å": 2.19, "mean_Å": 2.19}, "Ru": {"count": 5, "shortest_Å": 2.43, "mean_Å": 2.55}, "W": {"count": 2, "shortest_Å": 2.59, "mean_Å": 2.68}}, "charge_e": -0.11, "volume_Å³": 14.5, "moment_μB": 0.0}, "jump_Å": 4.4, "neighbours_left_behind": 8, "other_atoms_that_moved_over_1_Å": [], "band": [[0.0, 0.0], [0.1, 0.34], [0.7, 0.53], [1.2, 0.89], [1.8, 1.05], [2.4, 1.16], [2.9, 1.25], [3.6, 1.38], [4.1, 1.19], [4.3, 1.19], [4.4, 0.99]], "other_bands'_tops_eV": ["1.56", "1.56", "1.04 (to no well)", "1.04 (to no well)", "2.05 (unfinished)", "3.79 (unfinished)"], "proposed_paths_that_gave_no_band": 1, "moved_with_spin": false, "rise_in_the_cell's_pressure_from_start_to_top_GPa": 1.59}, "notes_on_the_results": {"doubts": ["The host settled by 0.3 eV around this guest, so its cell is no longer quite the one that other guests met."]}}, {"cell": 3, "solution_energy_eV": {"r²SCAN": -0.36, "PBEsol": -0.66, "RPBE": -0.24}, "barrier_eV": {"r²SCAN": 1.72, "PBEsol": 1.83, "RPBE": 1.67}, "top_over_the_element_eV": {"r²SCAN": 1.36, "PBEsol": 1.17, "RPBE": 1.43}, "end_over_start_eV": {"r²SCAN": 0.23, "PBEsol": 0.36, "RPBE": 0.19}, "log10_of_the_hop's_rate_per_s": {"100 °C": {"r²SCAN": -10.3, "PBEsol": -11.8, "RPBE": -9.6, "spread": 2.2}, "400 °C": {"r²SCAN": 0.3, "PBEsol": -0.5, "RPBE": 0.7, "spread": 1.2}}, "host_settled_in_another_run_by_eV": {"r²SCAN": 0.2}, "in_r²SCAN": {"start's_distance_from_the_void_Å": 0.5, "at_the_start": {"neighbours": {"N": {"count": 1, "shortest_Å": 2.24, "mean_Å": 2.24}, "Ru": {"count": 7, "shortest_Å": 2.65, "mean_Å": 2.83}, "W": {"count": 3, "shortest_Å": 2.51, "mean_Å": 2.69}}, "charge_e": -0.34, "volume_Å³": 15.5, "moment_μB": 0.0}, "host_atoms_displaced_over_1_Å_at_the_start": {"N": 3}, "rise_in_the_cell's_pressure_on_insertion_GPa": 1.2, "estimated_change_at_a_relaxed_volume_eV": {"solution_energy": -0.04, "barrier": -0.06}, "at_the_top": {"neighbours": {"N": {"count": 1, "shortest_Å": 2.14, "mean_Å": 2.14}, "Ru": {"count": 7, "shortest_Å": 2.51, "mean_Å": 2.75}, "W": {"count": 1, "shortest_Å": 2.62, "mean_Å": 2.62}}, "charge_e": -0.16, "volume_Å³": 15.9, "moment_μB": 0.0}, "moving_most_across_the_top": "the guest", "at_the_end": {"neighbours": {"N": {"count": 1, "shortest_Å": 2.04, "mean_Å": 2.04}, "Ru": {"count": 8, "shortest_Å": 2.6, "mean_Å": 2.88}, "W": {"count": 3, "shortest_Å": 2.58, "mean_Å": 3.02}}, "charge_e": -0.15, "volume_Å³": 15.8, "moment_μB": 0.0}, "jump_Å": 2.91, "neighbours_left_behind": 5, "other_atoms_that_moved_over_1_Å": ["Ru 3.4", "N 1.4"], "band": [[0.0, 0.0], [0.1, 0.1], [0.1, 0.39], [0.4, 0.62], [0.8, 1.2], [0.8, 1.55], [1.1, 1.58], [1.8, 1.69], [2.4, 1.21], [2.7, 0.33], [2.9, 0.17]], "other_bands'_tops_eV": ["1.77", "1.77", "2.04 (unfinished)", "2.11 (unfinished)", "2.46 (unfinished)"], "moved_with_spin": false, "rise_in_the_cell's_pressure_from_start_to_top_GPa": 0.91}}], "run_times": ["a search for paths on the learned potential PET-MAD-S 1.6 (109 atoms): 2,881 s on 16 vCPUs (Intel Xeon).", "r²SCAN relaxations and elastic bands in our DFT code, for a guest in a void, 20 runs (109 atoms): 20 to 161 s each on one H100.", "searches for saddles and their ends with a learned potential, and not DFT, 8 runs (109 atoms): 24 to 100 s each on one shared H100.", "searches for lower electronic states, and single points in r²SCAN, PBEsol and RPBE, in our DFT code, 10 runs (108 to 109 atoms): 35 to 136 s each on one H100.", "a search for paths on the learned potential PET-MAD-S 1.6, 3 runs (109 atoms): 1,306 to 3,065 s each on 4 vCPUs (AMD EPYC, AMD EPYC 9755).", "r²SCAN relaxation of an element's crystal in our DFT code (1 atoms): 9 s on 8 vCPUs (AMD EPYC).", "PBEsol relaxation of an element's crystal in our DFT code (1 atoms): 9 s on 8 vCPUs (AMD EPYC).", "RPBE relaxation of an element's crystal in our DFT code (1 atoms): 8 s on 8 vCPUs (AMD EPYC).", "searches for lower electronic states, and single points in r²SCAN, PBEsol and RPBE, in our DFT code, 2 runs (108 atoms): 39 to 40 s each on one H200."]}